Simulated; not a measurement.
{"material": "amorphous SiO₂/largely crystalline HfO₂ with an oxide layer of 75% Ti and 25% Li", "family": "dipole layers between amorphous silica and largely crystalline hafnia", "design": {"dopant": "Li", "codopant": "Ti", "share": 75}, "added_cations_1e14_per_cm2": {"Li": 1.81, "Ti": 5.44}, "method": "Learned potentials made this structure. NEP89 quenched the two films, and PET-MAD relaxed them, and then, with every mass set to 25 u, melted the middle of the stack at 5000 K, held it at 3200 K for 4.5 ps, cooled it to 1400 K in 9 ps and then to 100 K, and relaxed it. r²SCAN at 500 eV (PAW, Γ point, dipole correction) then relaxed it for up to 12 steps, towards 0.12 eV/Å. Atoms tagged 0 stayed where the potentials put them, and those tagged 2 moved as one body. The undoped stacks' and crystalline oxides' values were calculated beforehand in the DFT code, with the same PAW files. A threshold shift is the vacuum step of a blank, which is the same stack with a layer of HfO₂, less this stack's.", "check_against_measurements": "This method missed its check: for six elements, differences between mean shifts were 0.32 V off, where 0.25 was allowed and predicting no change gives 0.44. That supports a large change's direction, and not its size. The other quantities are unchecked. No measured shift was compared for Li. Measured with Ti alone, in other stacks: about +0.25 V for 1 nm of its oxide (Maeng et al., Applied Physics Letters 96, 082905, 2010).", "limits": "There is no silicon channel, gate metal or fixed charge, and the layer was put at the interface by hand. The potentials have no explicit long-range electrostatics. PET-MAD's energies favour large dipoles more than r²SCAN's do, so it probably exaggerates differences between layers. The slab's free faces can set its gap. The melt's height is fixed by an assumed volume for each oxide, which the added thickness mostly repeats.", "note": "This is one small glass. Its step scatters from glass to glass by 0.6 to 1.2 V, depending on the layer, so only the mean of many is a prediction. A state's shares are as the DFT code divides it among the atoms, and another division would give other shares.", "zero_of_the_shifts": "The blank only adds HfO₂ to HfO₂, which should shift nothing, yet its vacuum step lies 0.26 ± 0.05 V from that of the stack with no layer, for an unknown cause. So the zero of these shifts is unsure by about that much, and those from the blank were mostly more negative than the measured ones.", "threshold_shift_of_all_cells_V": {"mean": -0.454, "standard_error": 0.077, "cells": 128, "mean_from_the_stack_with_no_layer": -0.189}, "r2SCAN": {"vacuum_step_hafnia_less_silica_eV": -2.569, "slab_gap_eV": 1.801, "highest_filled_state_shares": {"Si": 0.04, "O": 0.93, "Hf": 0.0, "Ti": 0.02, "Li": 0.01}, "lowest_empty_state_shares": {"Si": 0.0, "O": 0.21, "Hf": 0.05, "Ti": 0.74, "Li": 0.0}, "threshold_shift_V": 1.718, "largest_force_left_eV_per_angstrom": 0.115, "dopants": {"Li": {"effective_coordination_number": 2.79, "oxygen_bond_angstrom": 1.952, "share_of_its_oxygens_on_Si": 0.33, "share_of_its_oxygens_on_Hf": 0.33}, "Ti": {"effective_coordination_number": 4.31, "oxygen_bond_angstrom": 1.879, "share_of_its_oxygens_on_Si": 0.16, "share_of_its_oxygens_on_Hf": 0.76}}, "Si_O_Si_bridges": 43, "oxygens_on_one_Si": 10, "O_O_bonds": 0}, "structure_from_the_learned_potentials": {"cell_angstrom": [10.5, 10.5, 28.0], "elements": "Si O Si O O O O O O Si O O O O Si Si O Si O Si O O O O Si O Si Si O O Si O O Si Si Si O O O Si O Si O O O Si Si Si Si O O O O O O O O O O O Si Si O O Si O O Si O O O O O O O Hf Hf O O Hf O O O Hf O O Hf O Hf O O Hf O Hf O O Hf Hf O O Hf O O Hf O O O O Hf Hf Hf O O O O O Hf O Hf O O O O O O O O Hf Hf O O O Hf Hf Hf O O O O O O Hf Hf O O O O Ti O Ti O O Ti O O O O Li O O Ti Ti O Ti Li", "tags": "000101000011010100011110011110011111011001010010000110010001110111100011112121111121212121212111112212112121222211122122222112111221221212221222111111111111111111111", "positions_angstrom": [[9.522, 5.212, 6.233], [1.116, 10.161, 7.444], [8.882, 2.516, 6.226], [2.097, 9.61, 11.893], [2.77, 6.05, 5.401], [6.184, 2.207, 10.743], [8.828, 3.955, 5.45], [6.67, 3.954, 8.799], [2.35, 8.626, 5.519], [1.227, 9.735, 5.854], [7.455, 7.316, 14.24], [2.128, 6.149, 14.947], [7.623, 1.512, 5.959], [4.418, 8.275, 9.888], [9.323, 7.994, 6.173], [3.624, 4.612, 8.933], [2.025, 3.406, 5.138], [4.542, 7.228, 8.684], [2.175, 1.933, 7.189], [2.914, 0.186, 10.922], [6.731, 9.617, 9.898], [0.588, 1.43, 9.434], [2.419, 1.708, 11.274], [5.944, 7.46, 7.865], [6.15, 8.318, 6.485], [8.436, 0.968, 10.59], [1.276, 5.767, 13.525], [9.819, 7.639, 9.289], [2.79, 0.167, 9.299], [8.635, 5.38, 7.601], [1.447, 2.0, 5.732], [6.007, 8.131, 11.874], [4.47, 10.374, 11.321], [1.166, 5.381, 10.226], [9.04, 5.489, 11.127], [1.024, 2.416, 10.671], [1.71, 0.561, 5.011], [4.228, 3.16, 9.303], [8.86, 4.264, 10.067], [3.375, 7.465, 5.969], [9.518, 6.581, 5.391], [7.34, 1.526, 11.733], [7.717, 8.217, 6.065], [4.811, 5.683, 8.978], [3.365, 7.484, 7.594], [2.111, 4.739, 6.115], [2.171, 8.533, 13.115], [8.258, 4.146, 8.576], [6.875, 0.624, 7.126], [3.033, 4.495, 7.41], [9.944, 7.774, 7.679], [8.049, 4.433, 15.452], [7.828, 2.74, 12.739], [5.924, 9.937, 6.578], [8.842, 2.826, 7.824], [9.481, 9.16, 9.785], [4.935, 7.755, 5.514], [0.576, 4.932, 6.613], [10.242, 9.147, 5.485], [0.698, 6.751, 9.478], [8.227, 10.195, 9.597], [5.789, 2.672, 9.262], [5.98, 1.523, 8.118], [8.743, 6.805, 10.211], [5.48, 9.161, 10.783], [1.055, 3.798, 9.793], [8.135, 9.603, 15.84], [1.67, 0.915, 8.341], [10.326, 1.927, 5.855], [8.086, 10.448, 7.971], [2.766, 5.411, 10.104], [3.698, 8.021, 13.496], [1.488, 1.188, 14.361], [8.288, 5.348, 12.518], [1.382, 4.675, 22.984], [3.156, 2.373, 18.92], [8.387, 6.12, 21.454], [0.024, 4.897, 14.141], [9.776, 2.564, 14.528], [8.12, 10.468, 17.652], [6.31, 9.195, 17.777], [1.371, 1.496, 19.288], [6.63, 2.284, 20.978], [10.054, 2.234, 18.713], [1.375, 2.231, 22.922], [3.436, 1.628, 17.081], [3.13, 3.527, 22.561], [8.43, 3.536, 18.88], [6.632, 3.534, 22.565], [1.412, 6.324, 19.376], [4.885, 9.925, 22.981], [4.631, 5.031, 17.837], [10.128, 7.527, 20.963], [1.466, 5.02, 16.67], [6.536, 1.39, 17.529], [7.407, 6.78, 17.073], [3.26, 8.146, 15.696], [4.79, 0.063, 17.456], [6.635, 10.254, 21.168], [8.388, 9.932, 22.979], [8.549, 4.94, 17.303], [3.135, 4.998, 21.169], [1.264, 8.748, 18.769], [6.89, 7.587, 18.872], [10.131, 10.253, 21.157], [4.919, 3.454, 19.178], [3.13, 2.277, 20.973], [4.192, 2.242, 14.096], [4.885, 0.868, 21.459], [10.135, 8.78, 22.547], [1.382, 0.865, 21.446], [10.123, 2.281, 20.967], [6.756, 0.351, 12.599], [6.558, 4.34, 17.736], [10.451, 3.806, 17.432], [8.383, 2.239, 22.93], [4.885, 6.116, 21.458], [10.261, 6.316, 17.15], [3.136, 8.779, 22.551], [6.645, 7.532, 20.972], [3.138, 7.525, 20.968], [3.137, 10.25, 21.16], [4.879, 4.677, 22.989], [5.273, 7.852, 15.441], [4.571, 0.834, 19.307], [1.384, 7.484, 22.916], [1.748, 8.959, 14.637], [3.846, 4.225, 14.184], [10.211, 7.453, 18.831], [8.394, 7.488, 22.929], [6.634, 5.004, 21.175], [8.446, 6.263, 19.314], [8.382, 0.872, 21.452], [1.384, 6.111, 21.45], [5.607, 7.118, 13.432], [4.878, 2.234, 22.935], [8.349, 1.118, 19.377], [4.89, 7.484, 22.927], [8.384, 4.682, 22.986], [10.133, 4.998, 21.165], [5.015, 6.593, 19.143], [6.64, 8.782, 22.557], [10.13, 3.528, 22.557], [1.386, 9.925, 22.972], [2.726, 4.172, 18.058], [0.158, 5.418, 11.52], [8.655, 8.814, 18.749], [6.715, 2.764, 18.865], [0.224, 2.625, 12.051], [0.829, 2.899, 13.806], [5.094, 5.281, 13.127], [2.205, 4.522, 12.957], [7.141, 8.083, 15.748], [4.502, 4.883, 15.909], [3.998, 10.286, 15.497], [9.779, 0.974, 17.202], [1.302, 7.201, 12.736], [5.109, 0.702, 13.096], [3.603, 8.943, 17.689], [2.86, 6.653, 17.276], [2.7, 7.723, 18.914], [3.035, 1.416, 15.227], [2.113, 3.434, 15.39], [8.624, 3.985, 13.809], [10.102, 0.802, 15.285]]}, "structure_after_r2SCAN": {"cell_angstrom": [10.5, 10.5, 28.0], "elements": "Si O Si O O O O O O Si O O O O Si Si O Si O Si O O O O Si O Si Si O O Si O O Si Si Si O O O Si O Si O O O Si Si Si Si O O O O O O O O O O O Si Si O O Si O O Si O O O O O O O Hf Hf O O Hf O O O Hf O O Hf O Hf O O Hf O Hf O O Hf Hf O O Hf O O Hf O O O O Hf Hf Hf O O O O O Hf O Hf O O O O O O O O Hf Hf O O O Hf Hf Hf O O O O O O Hf Hf O O O O Ti O Ti O O Ti O O O O Li O O Ti Ti O Ti Li", "tags": "000101000011010100011110011110011111011001010010000110010001110111100011112121111121212121212111112212112121222211122122222112111221221212221222111111111111111111111", "positions_angstrom": [[9.522, 5.212, 6.233], [1.116, 10.161, 7.444], [8.882, 2.516, 6.226], [2.048, 9.612, 11.79], [2.77, 6.05, 5.401], [6.149, 2.181, 10.723], [8.828, 3.955, 5.45], [6.67, 3.954, 8.799], [2.35, 8.626, 5.519], [1.227, 9.735, 5.854], [7.395, 7.28, 14.095], [2.072, 6.099, 14.746], [7.623, 1.512, 5.959], [4.394, 8.303, 9.863], [9.323, 7.994, 6.173], [3.62, 4.612, 8.927], [2.025, 3.406, 5.138], [4.542, 7.228, 8.684], [2.175, 1.933, 7.189], [2.893, 0.212, 10.888], [6.706, 9.654, 9.876], [0.555, 1.388, 9.417], [2.36, 1.718, 11.259], [5.944, 7.46, 7.865], [6.15, 8.318, 6.485], [8.433, 0.975, 10.571], [1.146, 5.739, 13.334], [9.805, 7.645, 9.278], [2.823, 0.212, 9.271], [8.635, 5.38, 7.601], [1.447, 2.0, 5.732], [5.989, 8.162, 11.829], [4.443, 10.401, 11.312], [1.126, 5.348, 10.196], [8.995, 5.498, 11.096], [0.959, 2.397, 10.635], [1.71, 0.561, 5.011], [4.22, 3.163, 9.296], [8.853, 4.261, 10.064], [3.375, 7.465, 5.969], [9.518, 6.581, 5.391], [7.32, 1.517, 11.691], [7.717, 8.217, 6.065], [4.796, 5.695, 9.032], [3.365, 7.484, 7.594], [2.111, 4.739, 6.115], [2.098, 8.514, 12.985], [8.258, 4.146, 8.576], [6.875, 0.624, 7.126], [3.033, 4.495, 7.41], [9.944, 7.774, 7.679], [7.923, 4.418, 15.357], [7.782, 2.761, 12.666], [5.924, 9.937, 6.578], [8.842, 2.826, 7.824], [9.465, 9.156, 9.799], [4.935, 7.755, 5.514], [0.576, 4.932, 6.613], [10.242, 9.147, 5.485], [0.668, 6.736, 9.49], [8.22, 10.197, 9.587], [5.777, 2.677, 9.244], [5.98, 1.523, 8.118], [8.717, 6.808, 10.183], [5.452, 9.195, 10.747], [0.977, 3.777, 9.759], [8.119, 9.601, 15.668], [1.67, 0.915, 8.341], [10.326, 1.927, 5.855], [8.086, 10.448, 7.971], [2.723, 5.367, 10.096], [3.617, 7.98, 13.353], [1.392, 1.149, 14.228], [8.227, 5.367, 12.472], [1.277, 4.727, 22.787], [3.049, 2.395, 18.717], [8.282, 6.172, 21.257], [-0.061, 4.903, 14.099], [9.688, 2.549, 14.466], [8.028, 10.498, 17.455], [6.23, 9.235, 17.585], [1.267, 1.525, 19.099], [6.525, 2.336, 20.781], [9.952, 2.252, 18.512], [1.27, 2.283, 22.724], [3.353, 1.634, 16.898], [3.025, 3.579, 22.363], [8.328, 3.55, 18.702], [6.527, 3.586, 22.368], [1.301, 6.367, 19.187], [4.78, 9.978, 22.784], [4.524, 5.054, 17.658], [10.024, 7.579, 20.766], [1.348, 5.028, 16.464], [6.435, 1.422, 17.33], [7.306, 6.802, 16.902], [3.206, 8.137, 15.53], [4.702, 0.084, 17.273], [6.53, 10.306, 20.97], [8.282, 9.984, 22.782], [8.452, 4.971, 17.164], [3.03, 5.05, 20.972], [1.158, 8.777, 18.504], [6.788, 7.623, 18.67], [10.026, 10.305, 20.96], [4.801, 3.474, 18.986], [3.024, 2.329, 20.776], [4.104, 2.254, 13.946], [4.78, 0.92, 21.262], [10.03, 8.833, 22.35], [1.277, 0.917, 21.249], [10.018, 2.333, 20.77], [6.764, 0.364, 12.599], [6.453, 4.369, 17.59], [10.352, 3.829, 17.261], [8.278, 2.291, 22.733], [4.78, 6.168, 21.26], [10.153, 6.344, 16.97], [3.031, 8.831, 22.354], [6.54, 7.584, 20.775], [3.033, 7.577, 20.771], [3.032, 10.302, 20.963], [4.774, 4.73, 22.792], [5.21, 7.842, 15.273], [4.481, 0.866, 19.123], [1.279, 7.536, 22.719], [1.676, 8.933, 14.509], [3.732, 4.235, 14.023], [10.109, 7.493, 18.631], [8.289, 7.54, 22.732], [6.529, 5.057, 20.978], [8.348, 6.3, 19.131], [8.278, 0.924, 21.255], [1.279, 6.164, 21.253], [5.534, 7.071, 13.3], [4.772, 2.286, 22.737], [8.25, 1.136, 19.185], [4.785, 7.537, 22.73], [8.279, 4.734, 22.788], [10.028, 5.051, 20.968], [4.922, 6.618, 18.958], [6.535, 8.834, 22.36], [10.025, 3.58, 22.359], [1.28, 9.978, 22.774], [2.612, 4.188, 17.859], [0.118, 5.396, 11.518], [8.559, 8.847, 18.558], [6.598, 2.784, 18.668], [0.112, 2.593, 11.985], [0.733, 2.862, 13.729], [4.976, 5.256, 12.942], [2.079, 4.475, 12.808], [7.08, 8.105, 15.564], [4.415, 4.91, 15.738], [3.937, 10.281, 15.327], [9.687, 0.996, 17.012], [1.206, 7.209, 12.605], [5.099, 0.797, 12.996], [3.554, 8.945, 17.534], [2.751, 6.676, 17.091], [2.594, 7.752, 18.706], [2.956, 1.397, 15.057], [2.026, 3.409, 15.239], [8.557, 3.987, 13.735], [9.945, 0.704, 15.069]]}, "run_times": ["melt and quench of 2 cells with the learned potential PET-MAD, 64 runs (165 atoms): 2,270 to 5,485 s each on 4 vCPUs (AMD EPYC, Intel Xeon).", "r²SCAN relaxation, 128 runs (165 atoms): 124 to 843 s each on 16 vCPUs (AMD EPYC, Intel Xeon).", "HSE06 single point, 4 runs (165 atoms): 485 to 1,230 s each on 16 vCPUs (AMD EPYC, Intel Xeon)."]}